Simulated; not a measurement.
{"formula": "Li3PdSc3O8", "space_group": "R-3m", "property": "electric field gradients and quadrupole couplings", "method": {"name": "r²SCAN", "program": "dft", "known_error": "In our tests on 74 crystals, 83 quadrupole couplings of various elements lay typically 10% from the measured ones, and within 25% four times in five, though small ones can be far off."}, "notes": ["The gradients are for atoms at rest. Vzz is the tensor's principal value of largest size. A coupling is the size of eQVzz/h, for the isotope's tabulated quadrupole moment Q (Stone, IAEA, INDC(NDS)-0833, 2021). A site's number counts its element's sites in the structure's order.", "The remaining notes are on the crystal's structure and ground state.", "In our tests on compounds of Rh, Ir, Pd, Pt or Au with oxygen or a halogen, the gap in r²SCAN was typically 30 to 50% narrower than HSE06's, which may itself be too wide."], "values": {"sites": {"Li": {"Vzz_1e21_V_per_m2": 0.087, "asymmetry": 0.08, "isotope": "7Li", "quadrupole_coupling_size_MHz": 0.084, "highest_NQR_line_MHz": 0.042}, "Pd": {"Vzz_1e21_V_per_m2": null}, "Sc": {"Vzz_1e21_V_per_m2": 3.28, "asymmetry": 0.31, "Vzz_axis": "at 80° to its shortest bond (to O)", "isotope": "45Sc", "quadrupole_coupling_size_MHz": 17.5, "highest_NQR_line_MHz": 3.7}, "O1": {"Vzz_1e21_V_per_m2": 0.094, "asymmetry": 0.0, "isotope": "17O", "quadrupole_coupling_size_MHz": 0.058, "highest_NQR_line_MHz": 0.017}, "O2": {"Vzz_1e21_V_per_m2": 11.4, "asymmetry": 0.03, "isotope": "17O", "quadrupole_coupling_size_MHz": 7.08, "highest_NQR_line_MHz": 2.12}}}, "structure": {"cell": {"a": 6.159, "c": 14.571}, "sites": [["Li", "9d", 0.5, 0, 0.5], ["Pd", "3a", 0, 0, 0], ["Sc", "9e", 0.5, 0, 0], ["O", "6c", 0, 0, 0.2584], ["O", "18h", 0.159, 0.841, 0.0757]], "relaxed_in": "r²SCAN", "starting_structure": "a calculated one from the Alexandria database"}, "ground_state": {"method": "r²SCAN", "program": "dft", "energy_above_hull_meV_per_atom": 59, "magnetic_order": "none"}, "notes_on_the_results": {"notes": ["In 10²¹ V/m², Vzz comes out as −3.62 (asymmetry 0.00) at Pd. That isn't given as a value, since it's what is left of large parts that cancel, on which our codes have disagreed."]}, "run_times": {"this_property": ["r²SCAN single point with electric field gradients (15 atoms, 6×6×6 k-mesh): 11 s on 4 vCPUs (Intel Xeon)."]}}